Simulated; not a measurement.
{"series": "SiIOH* → OH* + SiI*, on the clean faces of conductors", "what_changes": "the face", "about": "These values are gathered from the members' own records, and the series may have further members that aren't given here. A pair of members is compared in the methods that have both. The methods disagree on it if two put it in opposite orders, each by more than any stated margin, and it's otherwise too close to tell if one is within that margin. Signs are counted likewise. A percentage is null where the mean size is within the margin. Agreement between methods doesn't show that they're right.", "quantities": [{"quantity": "the reaction's energy, in eV", "methods_and_checks": ["Plane-wave PAW DFT. rev-vdW-DF2 made the structures and vibrations, from starts that learned potentials proposed, and r²SCAN+rVV10, optB88-vdW and RPBE are single points on those structures. optB88-vdW is close kin to rev-vdW-DF2, so their agreement shows little, and RPBE has no dispersion, so it binds large fragments too weakly. A star marks what is adsorbed. Each fragment is alone in its cell on a clean face, where a film that grows is crowded and rough. Energies are electronic, with no zero-point energy unless they say so. Against 9 binding energies of H, O and small molecules on Ru, Rh and Ir, derived from measurements, the mean absolute error was 0.33 eV (29% of the mean size) in rev-vdW-DF2, 0.49 (43%) in r²SCAN+rVV10, 0.33 (29%) in optB88-vdW and 0.29 (25%) in RPBE. In rev-vdW-DF2, all of them were too strong. RPBE's error is mostly that of NH₃ and two alkanes, which it binds too weakly or not at all. In rev-vdW-DF2, 7 differences between them of over 0.2 eV (0.61 on average) were 25% off, and 100% had the right sign. So rev-vdW-DF2 missed our pass mark (0.2 eV and 25%, with differences under 50% off and 85% right in sign). Trends between faces are barely tested. No measured case had a halogen, a precursor or a large ligand, or was on Mo or a compound."], "members": [{"member": "CsCl-type RuSi(110)", "rev-vdW-DF2": 0.73, "r²SCAN+rVV10": 0.79, "optB88-vdW": 0.64, "RPBE": 0.61}, {"member": "Mo₃Si(110)", "rev-vdW-DF2": 0.32, "r²SCAN+rVV10": 0.28, "optB88-vdW": 0.33, "RPBE": 0.09}, {"member": "Mo₅Si₃(110)", "rev-vdW-DF2": 0.12, "r²SCAN+rVV10": 0.1, "optB88-vdW": 0.14, "RPBE": 0.18}, {"member": "hexagonal MoSi₂(10-11)", "rev-vdW-DF2": -0.26, "r²SCAN+rVV10": -0.37, "optB88-vdW": -0.3, "RPBE": -0.29}, {"member": "tetragonal MoSi₂(110)", "rev-vdW-DF2": 0.18, "r²SCAN+rVV10": 0.17, "optB88-vdW": 0.16, "RPBE": 0.33}, {"member": "tetragonal MoSi₂(112)", "note": "SiI* moves distant atoms of the slab by up to 0.43 Å, so its energy may include a change of the face itself.", "rev-vdW-DF2": -0.25, "r²SCAN+rVV10": -0.28, "optB88-vdW": -0.16, "RPBE": -0.35}, {"member": "tetragonal WSi₂(112)", "rev-vdW-DF2": -0.26, "r²SCAN+rVV10": -0.3, "optB88-vdW": -0.25, "RPBE": -0.37}], "agreement": {"margin": 0.05, "all methods but RPBE": {"on_each_member's_sign": {"agree": 7, "disagree": 0}, "on_each_pair's_order": {"agree": 17, "disagree": 0, "too_close_to_tell": 4}}, "all methods": {"on_each_member's_sign": {"agree": 7, "disagree": 0}, "on_each_pair's_order": {"agree": 15, "disagree": 4, "too_close_to_tell": 2}}, "r²SCAN+rVV10 against rev-vdW-DF2": {"on_each_member's_sign": {"agree": 7, "disagree": 0}, "on_each_pair's_order": {"agree": 18, "disagree": 0, "too_close_to_tell": 3}, "mean_difference": -0.0271, "mean_absolute_difference_as_percent_of_the_mean_size": 14.6, "mean_absolute_difference_in_changes_between_members_as_percent_of_their_mean_size": 12.9}, "optB88-vdW against rev-vdW-DF2": {"on_each_member's_sign": {"agree": 7, "disagree": 0}, "on_each_pair's_order": {"agree": 17, "disagree": 0, "too_close_to_tell": 4}, "mean_difference": -0.00286, "mean_absolute_difference_as_percent_of_the_mean_size": 13.2, "mean_absolute_difference_in_changes_between_members_as_percent_of_their_mean_size": 15.1}, "RPBE against rev-vdW-DF2": {"on_each_member's_sign": {"agree": 7, "disagree": 0}, "on_each_pair's_order": {"agree": 16, "disagree": 2, "too_close_to_tell": 3}, "mean_difference": -0.0543, "mean_absolute_difference_as_percent_of_the_mean_size": 37.7, "mean_absolute_difference_in_changes_between_members_as_percent_of_their_mean_size": 34.6}}}, {"quantity": "the barrier, as the rise from the reactants to the highest of them, the top and the products, in eV", "methods_and_checks": ["Plane-wave PAW DFT. rev-vdW-DF2 made the structures and vibrations, from starts that learned potentials proposed, and r²SCAN+rVV10, optB88-vdW and RPBE are single points on those structures. optB88-vdW is close kin to rev-vdW-DF2, so their agreement shows little, and RPBE has no dispersion, so it binds large fragments too weakly. A star marks what is adsorbed. Each fragment is alone in its cell on a clean face, where a film that grows is crowded and rough. Energies are electronic, with no zero-point energy unless they say so. Against 15 barriers of small molecules on Ru, Rh, Ir and NiAl, derived from measurements (three are those of functionals that match molecular beams, one of them RPBE), the mean absolute error was 0.41 eV (46% of the mean size) in rev-vdW-DF2, 0.50 (55%) in r²SCAN+rVV10, 0.35 (39%) in optB88-vdW and 0.16 (18%) in RPBE. On average rev-vdW-DF2 put the 7 from the gas 0.56 eV (77%) too low, the 5 splittings on the surface 0.29 eV (31%) too low and the 3 recombinations 0.28 eV (22%) too high. In rev-vdW-DF2, 29 differences between them of over 0.2 eV (0.87 on average) were 58% off, and 86% had the right sign. So rev-vdW-DF2 missed our pass mark (0.2 eV and 25%, with differences under 50% off and 85% right in sign). RPBE met it. Trends between faces are barely tested. No measured case had a halogen, a precursor or a large ligand, or was on Mo or a silicide."], "members": [{"member": "CsCl-type RuSi(110)", "note": "On a rigid slab the saddle has no imaginary mode, so its lowest one is left out of the rates.", "rev-vdW-DF2": 0.95, "r²SCAN+rVV10": 0.97, "optB88-vdW": 0.93, "RPBE": 0.97}, {"member": "Mo₃Si(110)", "rev-vdW-DF2": 0.56, "r²SCAN+rVV10": 0.54, "optB88-vdW": 0.58, "RPBE": 0.42}, {"member": "Mo₅Si₃(110)", "rev-vdW-DF2": 0.82, "r²SCAN+rVV10": 0.89, "optB88-vdW": 0.84, "RPBE": 0.89}, {"member": "hexagonal MoSi₂(10-11)", "rev-vdW-DF2": 0.21, "r²SCAN+rVV10": 0.21, "optB88-vdW": 0.2, "RPBE": 0.15}, {"member": "tetragonal MoSi₂(110)", "rev-vdW-DF2": 0.95, "r²SCAN+rVV10": 1.14, "optB88-vdW": 0.93, "RPBE": 1.2}, {"member": "tetragonal MoSi₂(112)", "note": "SiI* moves distant atoms of the slab by up to 0.43 Å, so its energy may include a change of the face itself.", "rev-vdW-DF2": 0.37, "r²SCAN+rVV10": 0.46, "optB88-vdW": 0.4, "RPBE": 0.4}, {"member": "tetragonal WSi₂(112)", "rev-vdW-DF2": 0.39, "r²SCAN+rVV10": 0.46, "optB88-vdW": 0.43, "RPBE": 0.43}], "agreement": {"margin": 0.05, "all methods but RPBE": {"on_each_member's_sign": {"agree": 7, "disagree": 0}, "on_each_pair's_order": {"agree": 19, "disagree": 0, "too_close_to_tell": 2}}, "all methods": {"on_each_member's_sign": {"agree": 7, "disagree": 0}, "on_each_pair's_order": {"agree": 17, "disagree": 0, "too_close_to_tell": 4}}, "r²SCAN+rVV10 against rev-vdW-DF2": {"on_each_member's_sign": {"agree": 7, "disagree": 0}, "on_each_pair's_order": {"agree": 19, "disagree": 0, "too_close_to_tell": 2}, "mean_difference": 0.06, "mean_absolute_difference_as_percent_of_the_mean_size": 10.8, "mean_absolute_difference_in_changes_between_members_as_percent_of_their_mean_size": 22.6}, "optB88-vdW against rev-vdW-DF2": {"on_each_member's_sign": {"agree": 7, "disagree": 0}, "on_each_pair's_order": {"agree": 19, "disagree": 0, "too_close_to_tell": 2}, "mean_difference": 0.00857, "mean_absolute_difference_as_percent_of_the_mean_size": 3.8, "mean_absolute_difference_in_changes_between_members_as_percent_of_their_mean_size": 8.1}, "RPBE against rev-vdW-DF2": {"on_each_member's_sign": {"agree": 7, "disagree": 0}, "on_each_pair's_order": {"agree": 17, "disagree": 0, "too_close_to_tell": 4}, "mean_difference": 0.03, "mean_absolute_difference_as_percent_of_the_mean_size": 14.4, "mean_absolute_difference_in_changes_between_members_as_percent_of_their_mean_size": 38.1}}}]}